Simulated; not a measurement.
{"formula": "C25H30Ag2B2F8N10O2", "space_group": "P1", "property": "electric field gradients and quadrupole couplings", "method": {"name": "r²SCAN+rVV10", "program": "dft", "known_error": "In our tests on 74 crystals, 83 quadrupole couplings of various elements lay typically 10% from the measured ones, and within 25% four times in five, though small ones can be far off."}, "notes": ["The gradients are for atoms at rest. Vzz is the tensor's principal value of largest size. A coupling is the size of eQVzz/h, for the isotope's tabulated quadrupole moment Q (Stone, IAEA, INDC(NDS)-0833, 2021). A site's number counts its element's sites in the structure's order.", "Our tests had no ²H, and no ¹⁴N in a molecule. Where water or a CH₃, NH₃ or NH₄ group turns, a measured coupling is an average, and can be far smaller.", "The remaining notes are on the crystal's structure and ground state.", "r²SCAN+rVV10 puts Cu's and Ag's filled d levels too high, so such a compound's gap is typically 0.6 to 1.1 eV too narrow, and can close."], "caution": "Some of these results are doubtful; see the notes after them.", "structure": {"cell": {"a": 7.798, "b": 8.133, "c": 12.384, "alpha": 80.3, "beta": 76.36, "gamma": 76.22}, "sites": [["Ag", "1a", -0.0028, 0.0038, 0.0013], ["Ag", "1a", 0.291, 0.6407, 0.1273], ["B", "1a", 0.4566, 0.0604, 0.4132], ["B", "1a", 0.9485, 0.5395, 0.6298], ["C", "1a", 0.0018, 0.5403, 0.0147], ["C", "1a", 0.1344, 0.1111, 0.7398], ["C", "1a", 0.1248, 0.6088, 0.919], ["C", "1a", 0.2585, 0.168, 0.7891], ["C", "1a", 0.2959, 0.1958, 0.0728], ["C", "1a", 0.3406, 0.2128, 0.9474], ["C", "1a", 0.3962, 0.704, 0.7358], ["C", "1a", 0.4023, 0.2318, 0.7189], ["C", "1a", 0.4034, 0.5754, 0.3767], ["C", "1a", 0.4597, 0.5686, 0.4801], ["C", "1a", 0.4868, 0.2793, 0.8832], ["C", "1a", 0.5178, 0.2876, 0.7675], ["C", "1a", 0.5138, 0.7783, 0.8848], ["C", "1a", 0.6135, 0.8669, 0.1405], ["C", "1a", 0.6228, 0.8555, 0.0205], ["C", "1a", 0.6492, 0.8357, 0.8027], ["C", "1a", 0.7648, 0.9115, 0.8384], ["C", "1a", 0.7764, 0.3731, 0.0864], ["C", "1a", 0.7945, 0.3841, 0.1937], ["C", "1a", 0.8798, 0.4534, 0.9951], ["C", "1a", 0.9017, 0.0159, 0.6429], ["C", "1a", 0.9141, 0.4793, 0.2062], ["C", "1a", 0.9933, 0.9488, 0.2702], ["C", "1a", 0.9772, 0.9595, 0.3867], ["C", "1a", 0.93, 0.508, 0.3196], ["O", "1a", 0.3966, 0.2848, 0.1143], ["O", "1a", 0.8814, 0.3733, 0.4013], ["N", "1a", 0.0093, 0.94, 0.1763], ["N", "1a", 0.0135, 0.0366, 0.8048], ["N", "1a", 0.0162, 0.5547, 0.1187], ["N", "1a", 0.2294, 0.1584, 0.9011], ["N", "1a", 0.2589, 0.6597, 0.9365], ["N", "1a", 0.3605, 0.5819, 0.2929], ["N", "1a", 0.3864, 0.7125, 0.854], ["N", "1a", 0.4998, 0.7885, 0.9941], ["N", "1a", 0.7532, 0.9193, 0.9475], ["N", "1a", 0.8937, 0.986, 0.7627], ["H", "1a", 0.0268, 0.9412, 0.5997], ["H", "1a", 0.1047, 0.978, 0.4001], ["H", "1a", 0.0685, 0.5187, 0.3159], ["H", "1a", 0.0994, 0.6063, 0.8365], ["H", "1a", 0.1515, 0.1345, 0.6496], ["H", "1a", 0.1505, 0.2417, 0.0998], ["H", "1a", 0.3588, 0.8306, 0.6912], ["H", "1a", 0.3226, 0.0597, 0.104], ["H", "1a", 0.3558, 0.5301, 0.5491], ["H", "1a", 0.3055, 0.6264, 0.7282], ["H", "1a", 0.3845, 0.2473, 0.1942], ["H", "1a", 0.4219, 0.2343, 0.629], ["H", "1a", 0.5329, 0.645, 0.6976], ["H", "1a", 0.4923, 0.832, 0.1937], ["H", "1a", 0.4782, 0.6948, 0.4878], ["H", "1a", 0.5877, 0.4764, 0.4786], ["H", "1a", 0.573, 0.3238, 0.9237], ["H", "1a", 0.6315, 0.338, 0.7166], ["H", "1a", 0.6631, 0.8221, 0.716], ["H", "1a", 0.6187, 0.9956, 0.1516], ["H", "1a", 0.6803, 0.3039, 0.075], ["H", "1a", 0.7309, 0.7831, 0.1679], ["H", "1a", 0.7167, 0.3227, 0.2671], ["H", "1a", 0.7877, 0.9815, 0.6232], ["H", "1a", 0.8715, 0.4463, 0.9098], ["H", "1a", 0.8707, 0.0694, 0.4106], ["H", "1a", 0.8976, 0.1514, 0.6151], ["H", "1a", 0.9396, 0.3753, 0.4621], ["H", "1a", 0.8412, 0.6311, 0.3401], ["H", "1a", 0.9416, 0.8435, 0.4364], ["F", "1a", 0.059, 0.4218, 0.5571], ["F", "1a", 0.0569, 0.6304, 0.6609], ["F", "1a", 0.3396, 0.9939, 0.5061], ["F", "1a", 0.3562, 0.1329, 0.3287], ["F", "1a", 0.5253, 0.1862, 0.443], ["F", "1a", 0.5973, 0.9293, 0.3737], ["F", "1a", 0.8222, 0.6515, 0.5737], ["F", "1a", 0.8588, 0.451, 0.7248]], "relaxed_in": "r²SCAN+rVV10", "starting_structure": "a measured one from the Crystallography Open Database"}, "values": {"sites": {"Ag1": {"Vzz_1e21_V_per_m2": 21.6, "asymmetry": 0.27}, "Ag2": {"Vzz_1e21_V_per_m2": 17.1, "asymmetry": 0.29}, "B1": {"Vzz_1e21_V_per_m2": 0.21, "asymmetry": 0.59, "Vzz_axis": "at 76° to its shortest bond (to F)", "isotope": "11B", "quadrupole_coupling_size_MHz": 0.202, "highest_NQR_line_MHz": 0.107}, "B2": {"Vzz_1e21_V_per_m2": 0.119, "asymmetry": 0.14, "Vzz_axis": "towards a neighbouring F", "isotope": "11B", "quadrupole_coupling_size_MHz": 0.116, "highest_NQR_line_MHz": 0.058}, "C1": {"Vzz_1e21_V_per_m2": 2.44, "asymmetry": 0.73}, "C2": {"Vzz_1e21_V_per_m2": 2.37, "asymmetry": 0.74}, "C3": {"Vzz_1e21_V_per_m2": 2.0, "asymmetry": 0.79}, "C4": {"Vzz_1e21_V_per_m2": 2.58, "asymmetry": 0.75}, "C5": {"Vzz_1e21_V_per_m2": 3.4, "asymmetry": 0.3}, "C6": {"Vzz_1e21_V_per_m2": 3.13, "asymmetry": 0.54}, "C7": {"Vzz_1e21_V_per_m2": 3.74, "asymmetry": 0.12}, "C8": {"Vzz_1e21_V_per_m2": 2.98, "asymmetry": 0.13}, "C9": {"Vzz_1e21_V_per_m2": -4.19, "asymmetry": 0.05}, "C10": {"Vzz_1e21_V_per_m2": 2.35, "asymmetry": 0.11}, "C11": {"Vzz_1e21_V_per_m2": 2.71, "asymmetry": 0.11}, "C12": {"Vzz_1e21_V_per_m2": 3.84, "asymmetry": 0.03}, "C13": {"Vzz_1e21_V_per_m2": -2.41, "asymmetry": 0.71}, "C14": {"Vzz_1e21_V_per_m2": 1.02, "asymmetry": 0.44}, "C15": {"Vzz_1e21_V_per_m2": 3.36, "asymmetry": 0.72}, "C16": {"Vzz_1e21_V_per_m2": 0.89, "asymmetry": 0.81}, "C17": {"Vzz_1e21_V_per_m2": -2.47, "asymmetry": 0.71}, "C18": {"Vzz_1e21_V_per_m2": 4.02, "asymmetry": 0.04}, "C19": {"Vzz_1e21_V_per_m2": 2.98, "asymmetry": 0.11}, "C20": {"Vzz_1e21_V_per_m2": 2.97, "asymmetry": 0.14}, "C21": {"Vzz_1e21_V_per_m2": 3.55, "asymmetry": 0.1}, "C22": {"Vzz_1e21_V_per_m2": 3.13, "asymmetry": 0.59}, "C23": {"Vzz_1e21_V_per_m2": -4.22, "asymmetry": 0.06}, "C24": {"Vzz_1e21_V_per_m2": 2.29, "asymmetry": 0.02}, "C25": {"Vzz_1e21_V_per_m2": 3.37, "asymmetry": 0.32}, "O1": {"Vzz_1e21_V_per_m2": -16.4, "asymmetry": 0.96, "isotope": "17O", "quadrupole_coupling_size_MHz": 10.2, "highest_NQR_line_MHz": 2.71}, "O2": {"Vzz_1e21_V_per_m2": -17.4, "asymmetry": 0.89, "isotope": "17O", "quadrupole_coupling_size_MHz": 10.8, "highest_NQR_line_MHz": 2.9}, "N1": {"Vzz_1e21_V_per_m2": -5.3, "asymmetry": 0.06, "isotope": "14N", "quadrupole_coupling_size_MHz": 2.62, "highest_NQR_line_MHz": 2.01}, "N2": {"Vzz_1e21_V_per_m2": -10.0, "asymmetry": 0.39, "isotope": "14N", "quadrupole_coupling_size_MHz": 4.95, "highest_NQR_line_MHz": 4.2}, "N3": {"Vzz_1e21_V_per_m2": -7.97, "asymmetry": 0.06, "isotope": "14N", "quadrupole_coupling_size_MHz": 3.94, "highest_NQR_line_MHz": 3.01}, "N4": {"Vzz_1e21_V_per_m2": -7.69, "asymmetry": 0.07, "isotope": "14N", "quadrupole_coupling_size_MHz": 3.8, "highest_NQR_line_MHz": 2.92}, "N5": {"Vzz_1e21_V_per_m2": -10.6, "asymmetry": 0.33, "isotope": "14N", "quadrupole_coupling_size_MHz": 5.22, "highest_NQR_line_MHz": 4.34}, "N6": {"Vzz_1e21_V_per_m2": -5.39, "asymmetry": 0.04, "isotope": "14N", "quadrupole_coupling_size_MHz": 2.67, "highest_NQR_line_MHz": 2.03}, "N7": {"Vzz_1e21_V_per_m2": -9.94, "asymmetry": 0.44, "isotope": "14N", "quadrupole_coupling_size_MHz": 4.91, "highest_NQR_line_MHz": 4.22}, "N8": {"Vzz_1e21_V_per_m2": -6.49, "asymmetry": 0.46, "isotope": "14N", "quadrupole_coupling_size_MHz": 3.21, "highest_NQR_line_MHz": 2.77}, "N9": {"Vzz_1e21_V_per_m2": -6.4, "asymmetry": 0.49, "isotope": "14N", "quadrupole_coupling_size_MHz": 3.16, "highest_NQR_line_MHz": 2.76}, "N10": {"Vzz_1e21_V_per_m2": -9.96, "asymmetry": 0.4, "isotope": "14N", "quadrupole_coupling_size_MHz": 4.92, "highest_NQR_line_MHz": 4.19}, "H1": {"Vzz_1e21_V_per_m2": 2.7, "asymmetry": 0.09, "isotope": "2H", "quadrupole_coupling_size_MHz": 0.186, "highest_NQR_line_MHz": 0.144}, "H2": {"Vzz_1e21_V_per_m2": 2.67, "asymmetry": 0.05, "isotope": "2H", "quadrupole_coupling_size_MHz": 0.184, "highest_NQR_line_MHz": 0.141}, "H3": {"Vzz_1e21_V_per_m2": 2.61, "asymmetry": 0.08, "isotope": "2H", "quadrupole_coupling_size_MHz": 0.181, "highest_NQR_line_MHz": 0.139}, "H4": {"Vzz_1e21_V_per_m2": 2.63, "asymmetry": 0.11, "isotope": "2H", "quadrupole_coupling_size_MHz": 0.181, "highest_NQR_line_MHz": 0.141}, "H5": {"Vzz_1e21_V_per_m2": 2.71, "asymmetry": 0.12, "isotope": "2H", "quadrupole_coupling_size_MHz": 0.187, "highest_NQR_line_MHz": 0.146}, "H6": {"Vzz_1e21_V_per_m2": 2.65, "asymmetry": 0.07, "isotope": "2H", "quadrupole_coupling_size_MHz": 0.183, "highest_NQR_line_MHz": 0.141}, "H7": {"Vzz_1e21_V_per_m2": 2.69, "asymmetry": 0.06, "isotope": "2H", "quadrupole_coupling_size_MHz": 0.186, "highest_NQR_line_MHz": 0.142}, "H8": {"Vzz_1e21_V_per_m2": 2.63, "asymmetry": 0.07, "isotope": "2H", "quadrupole_coupling_size_MHz": 0.182, "highest_NQR_line_MHz": 0.139}, "H9": {"Vzz_1e21_V_per_m2": 2.74, "asymmetry": 0.05, "isotope": "2H", "quadrupole_coupling_size_MHz": 0.189, "highest_NQR_line_MHz": 0.144}, "H10": {"Vzz_1e21_V_per_m2": 2.79, "asymmetry": 0.1, "isotope": "2H", "quadrupole_coupling_size_MHz": 0.193, "highest_NQR_line_MHz": 0.15}, "H11": {"Vzz_1e21_V_per_m2": 3.67, "asymmetry": 0.15, "isotope": "2H", "quadrupole_coupling_size_MHz": 0.253, "highest_NQR_line_MHz": 0.2}, "H12": {"Vzz_1e21_V_per_m2": 2.73, "asymmetry": 0.07, "isotope": "2H", "quadrupole_coupling_size_MHz": 0.189, "highest_NQR_line_MHz": 0.145}, "H13": {"Vzz_1e21_V_per_m2": 2.68, "asymmetry": 0.07, "isotope": "2H", "quadrupole_coupling_size_MHz": 0.185, "highest_NQR_line_MHz": 0.142}, "H14": {"Vzz_1e21_V_per_m2": 2.84, "asymmetry": 0.03, "isotope": "2H", "quadrupole_coupling_size_MHz": 0.196, "highest_NQR_line_MHz": 0.149}, "H15": {"Vzz_1e21_V_per_m2": 2.68, "asymmetry": 0.05, "isotope": "2H", "quadrupole_coupling_size_MHz": 0.185, "highest_NQR_line_MHz": 0.141}, "H16": {"Vzz_1e21_V_per_m2": 2.59, "asymmetry": 0.05, "isotope": "2H", "quadrupole_coupling_size_MHz": 0.179, "highest_NQR_line_MHz": 0.137}, "H17": {"Vzz_1e21_V_per_m2": 2.94, "asymmetry": 0.05, "isotope": "2H", "quadrupole_coupling_size_MHz": 0.203, "highest_NQR_line_MHz": 0.155}, "H18": {"Vzz_1e21_V_per_m2": 2.8, "asymmetry": 0.02, "isotope": "2H", "quadrupole_coupling_size_MHz": 0.193, "highest_NQR_line_MHz": 0.146}, "H19": {"Vzz_1e21_V_per_m2": 2.93, "asymmetry": 0.13, "isotope": "2H", "quadrupole_coupling_size_MHz": 0.202, "highest_NQR_line_MHz": 0.158}, "H20": {"Vzz_1e21_V_per_m2": 2.81, "asymmetry": 0.03, "isotope": "2H", "quadrupole_coupling_size_MHz": 0.194, "highest_NQR_line_MHz": 0.147}, "H21": {"Vzz_1e21_V_per_m2": 2.73, "asymmetry": 0.06, "isotope": "2H", "quadrupole_coupling_size_MHz": 0.189, "highest_NQR_line_MHz": 0.145}, "H22": {"Vzz_1e21_V_per_m2": 2.83, "asymmetry": 0.03, "isotope": "2H", "quadrupole_coupling_size_MHz": 0.195, "highest_NQR_line_MHz": 0.148}, "H23": {"Vzz_1e21_V_per_m2": 2.8, "asymmetry": 0.05, "isotope": "2H", "quadrupole_coupling_size_MHz": 0.193, "highest_NQR_line_MHz": 0.148}, "H24": {"Vzz_1e21_V_per_m2": 2.85, "asymmetry": 0.1, "isotope": "2H", "quadrupole_coupling_size_MHz": 0.197, "highest_NQR_line_MHz": 0.152}, "H25": {"Vzz_1e21_V_per_m2": 2.74, "asymmetry": 0.08, "isotope": "2H", "quadrupole_coupling_size_MHz": 0.189, "highest_NQR_line_MHz": 0.146}, "H26": {"Vzz_1e21_V_per_m2": 2.67, "asymmetry": 0.08, "isotope": "2H", "quadrupole_coupling_size_MHz": 0.184, "highest_NQR_line_MHz": 0.142}, "H27": {"Vzz_1e21_V_per_m2": 2.7, "asymmetry": 0.07, "isotope": "2H", "quadrupole_coupling_size_MHz": 0.186, "highest_NQR_line_MHz": 0.143}, "H28": {"Vzz_1e21_V_per_m2": 3.85, "asymmetry": 0.16, "isotope": "2H", "quadrupole_coupling_size_MHz": 0.266, "highest_NQR_line_MHz": 0.21}, "H29": {"Vzz_1e21_V_per_m2": 2.52, "asymmetry": 0.06, "isotope": "2H", "quadrupole_coupling_size_MHz": 0.174, "highest_NQR_line_MHz": 0.134}, "H30": {"Vzz_1e21_V_per_m2": 2.66, "asymmetry": 0.06, "isotope": "2H", "quadrupole_coupling_size_MHz": 0.184, "highest_NQR_line_MHz": 0.141}, "F1": {"Vzz_1e21_V_per_m2": 13.7, "asymmetry": 0.15}, "F2": {"Vzz_1e21_V_per_m2": 14.2, "asymmetry": 0.01}, "F3": {"Vzz_1e21_V_per_m2": 14.1, "asymmetry": 0.02}, "F4": {"Vzz_1e21_V_per_m2": 14.6, "asymmetry": 0.11}, "F5": {"Vzz_1e21_V_per_m2": 14.2, "asymmetry": 0.04}, "F6": {"Vzz_1e21_V_per_m2": 14.4, "asymmetry": 0.03}, "F7": {"Vzz_1e21_V_per_m2": 14.0, "asymmetry": 0.01}, "F8": {"Vzz_1e21_V_per_m2": 14.2, "asymmetry": 0.03}}}, "ground_state": {"method": "r²SCAN+rVV10", "program": "dft", "energy_above_hull_meV_per_atom": 248, "magnetic_order": "none"}, "notes_on_the_results": {"notes": ["By Löwdin's projections, B1's p orbital along the axis of Vzz holds 0.51 electrons, and the two across it 0.51 each on average; B2's p orbital along the axis of Vzz holds 0.51 electrons, and the two across it 0.51 each on average. These counts move charge from anions to cations, so they compare only between sites with like neighbours, and to about 0.03 electron. In our tests an imbalance of under 0.2 electron followed the gradient poorly.", "Where the asymmetry is near 1, Vzz's sign and axis say little.", "The remaining notes are on the crystal's structure and ground state.", "The crystal's relaxation moved far from the starting structure.", "Its volume ends 6% smaller than in the measured structure from which it began. The calculation leaves out thermal and zero-point expansion."]}, "run_times": {"this_property": ["r²SCAN+rVV10 single point with electric field gradients (79 atoms, 75 k-points): 50 s on 16 vCPUs (AMD EPYC).", "r²SCAN+rVV10 single point (79 atoms, 75 k-points): 2.6 min on 16 vCPUs (Intel Xeon).", "Together these used 55 vCPU-minutes."]}}